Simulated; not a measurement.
{"formula": "BaSiTeO6", "space_group": "P312", "property": "effective masses", "method": {"name": "r²SCAN without spin–orbit coupling or phonons, as the bare bands' conductivity masses, averaged over each edge's carriers at 300 K", "program": "The DFT code and BoltzTraP2 26.3.1", "known_error": "We have no test on bands as narrow as its holes', whose masses depend strongly on the functional, and whose real carriers often hop as small polarons, while in our tests the electrons' masses of 12 semiconductors were 8% off HSE06's."}, "notes": ["A carrier's mass is the harmonic mean over directions.", "The distance to the next band is the least at one k-point, among the states within 0.1 eV of the edge.", "Coordinates of k are in the reciprocal axes of the conventional cell.", "The remaining notes are on the crystal's structure and ground state.", "The gap in r²SCAN is typically 20 to 30% too narrow, by our tests."], "structure": {"cell": {"a": 4.98, "c": 5.849}, "sites": [["Ba", "1a", 0, 0, 0], ["Si", "1d", "1/3", "2/3", 0.5], ["Te", "1f", "2/3", "1/3", 0.5], ["O", "6l", 0.0185, 0.3964, 0.6794]], "relaxed_in": "r²SCAN", "starting_structure": "a calculated one, made by putting other elements into a structure from the Materials Project or the Crystallography Open Database and relaxing it with the learned potential PET-OMat"}, "values": {"electron_mass_mₑ": 0.59, "electron_masses_by_direction_mₑ": {"in the ab plane": 0.5, "along c": 0.9}, "electron_density_of_states_mass_mₑ": 0.59, "effective_density_of_conduction_states_at_300_K_per_cm3": 1.1e+19, "conduction_bottom_at": "Γ", "distance_to_the_next_conduction_band_eV": 2.6, "hole_mass_mₑ": 5.1, "hole_masses_by_direction_mₑ": {"in the ab plane": 5.0, "along c": 5.3}, "hole_density_of_states_mass_mₑ": 16, "effective_density_of_valence_states_at_300_K_per_cm3": 1.6e+21, "valence_top_at": "near k = (0.16, 0.16, 0.08)", "distance_to_the_next_valence_band_eV": 0.05}, "ground_state": {"method": "r²SCAN", "program": "dft", "energy_above_hull_meV_per_atom": 18, "magnetic_order": "none"}, "notes_on_the_results": {"notes": ["The valence band comes within 0.02 eV of its top at a point near k = (0.25, 0, 0) too."]}, "run_times": {"this_property": ["r²SCAN single point with band energies, 3 runs (9 atoms, 81 k-points): from 8 s (bands at 1 k-point) to 17 s (bands at 69 k-points) on 4 vCPUs (AMD EPYC), summing to 40 s.", "r²SCAN single point with band energies, 3 runs (9 atoms, 81 k-points): from 8 s (bands at 320 k-points) to 16 s (bands at 292 k-points) on 16 vCPUs (AMD EPYC), summing to 36 s.", "BoltzTraP2, band interpolation and Boltzmann transport (9 atoms, 6 bands, 387 irreducible k-points): 8 s on 4 vCPUs (Intel Xeon).", "Together these used 13 vCPU-minutes."]}}